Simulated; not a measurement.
{"formula": "ScCuZn3", "space_group": "P2_1/m", "property": "relaxed structure and formation energy", "method": {"name": "r²SCAN", "program": "dft", "known_error": "On alloys and other crystals with few anions or none in our tests, it missed measured formation enthalpies by 0.05 eV per atom and volumes by 1.5% on average. Its competing phases and elements may have used any of our builds. Put on one zero, their energies agreed within 0.13 meV per atom in nine of ten, but about one magnetic run in fifty ended in another state."}, "notes": ["The hull is built from a list of measured and predicted phases of these elements, in the same method. Most of those were relaxed by a learned potential and then loosely by DFT, which in a few left the potential's cell as it was.", "In our tests the cohesive energies of 22 transition metals missed by 0.4 eV per atom on average, and a compound carries its elements' errors in proportion.", "The states at the Fermi level are averaged over about 0.1 eV.", "A label such as Zn1 counts that element's sites, in the structure's order.", "The formation energy is relative to hcp Sc (ferromagnetic in r²SCAN, unlike the real metal; the moments lower that metal by about 40 meV per Sc atom), fcc Cu and hcp Zn.", "Our list of phases has no other structure of this formula, so none was compared."], "caution": "Some of these results are doubtful; see the notes after them.", "structure": {"cell": {"a": 6.663, "b": 4.132, "c": 5.822, "beta": 108.15}, "sites": [["Sc", "2e", 0.2097, 0.25, 0.1708], ["Cu", "2e", 0.4431, 0.25, 0.8115], ["Zn", "2e", 0.03, 0.25, 0.6438], ["Zn", "2e", 0.6233, 0.25, 0.4932], ["Zn", "2e", 0.7739, 0.25, 0.1571]], "relaxed_in": "r²SCAN", "before_relaxation": {"source": "a calculated one from the Alexandria database", "space_group": "P2_1/m", "cell": {"a": 6.354, "b": 3.888, "c": 6.755, "beta": 103.65}, "sites": [["Sc", "2e", 0.2007, 0.25, 0.1679], ["Cu", "2e", 0.4724, 0.25, 0.7665], ["Zn", "2e", 0.065, 0.25, 0.6502], ["Zn", "2e", 0.6561, 0.25, 0.4822], ["Zn", "2e", 0.7164, 0.25, 0.1116]]}}, "values": {"formation_energy_eV_per_atom": -0.255, "energy_above_hull_meV_per_atom": 57, "cohesive_energy_eV_per_atom": 2.72, "band_gap_eV": 0.0, "states_at_fermi_level_per_eV_per_atom": 0.38, "unenhanced_sommerfeld_coefficient_mJ_per_K2_per_mol_of_atoms": 0.89, "density_g_per_cm3": 6.64, "volume_Å3_per_atom": 15.23, "magnetic_order": "none", "dimensions_of_bonding": 3, "is_polar": false, "nearest_neighbours_Å": {"Zn–Zn": 2.46, "Cu–Zn": 2.48, "Sc–Zn": 2.81}, "neighbours": {"Sc": "10 Zn at 2.81 to 3.33 Å, 3 Cu (1 at 2.97 and 2 at 3.08 Å) and 2 Sc at 3.55 Å", "Cu": "7 Zn at 2.48 to 2.67 Å, 2 Cu at 2.94 Å and 3 Sc (1 at 2.97 and 2 at 3.08 Å) [distorted cuboctahedron]", "Zn1": "6 Zn at 2.52 to 2.82 Å, 1 Cu at 2.62 Å and 4 Sc (1 at 2.93, 2 at 3.01 and 1 at 3.33 Å)", "Zn2": "4 Zn (1 at 2.46, 1 at 2.58 and 2 at 2.66 Å), 3 Cu (1 at 2.50 and 2 at 2.67 Å) and 3 Sc (1 at 2.81 and 2 at 2.82 Å)", "Zn3": "4 Zn (1 at 2.46, 2 at 2.52 and 1 at 2.82 Å), 3 Cu (1 at 2.48 and 2 at 2.56 Å) and 3 Sc (2 at 2.84 and 1 at 2.88 Å)"}, "lowest_mixture_of_other_formulas": [{"formula": "Sc6Cu7Zn16", "space_group": "Fm-3m", "share_of_atoms": 0.674, "formation_energy_eV_per_atom": -0.318, "structure_is_by_analogy": true}, {"formula": "ScZn3", "space_group": "Pnma", "share_of_atoms": 0.205, "formation_energy_eV_per_atom": -0.359, "structure_is_by_analogy": true}, {"formula": "ScCu4Zn8", "space_group": "I4/mmm", "share_of_atoms": 0.121, "formation_energy_eV_per_atom": -0.201, "structure_is_from": "Alexandria"}], "energy_above_that_mixture_meV_per_atom": 57}, "notes_on_the_results": {"notes": ["DFT reaches this structure both by itself and after a learned potential has taken the relaxation's first steps. No distortion of lower symmetry was looked for, except any that an order of spins or orbitals brings, so the crystal may be unstable against one.", "The crystal's relaxation moved far from the starting structure.", "No lower state came from starting with parallel or opposed spins."]}, "run_times": {"relaxation_and_ground_state": ["The learned potential PET-MAD, first guess at the structure, which DFT may not use (10 atoms): 10 s on 4 vCPUs (AMD EPYC).", "r²SCAN single point, 6 runs (10 atoms): from 11 s (60 k-points, spin-polarised) to 14 s (240 k-points, light settings) on 4 vCPUs (AMD EPYC), summing to 74 s.", "r²SCAN single point, 9 runs: from 9 s (10 atoms, 240 k-points, spin-polarised, light settings) to 27 s (20 atoms, 120 k-points, spin-polarised, light settings) on 16 vCPUs (AMD EPYC), summing to 2.3 min.", "r²SCAN relaxation, 4 runs (10 atoms): from 6 s (96 k-points, 4 steps) to 18 s (588 k-points, 4 steps) on 16 vCPUs (AMD EPYC), summing to 51 s.", "r²SCAN single point with band energies (10 atoms, 294 k-points, bands at 420 k-points): 13 s on 16 vCPUs (AMD EPYC).", "Together these used 59 vCPU-minutes."]}}